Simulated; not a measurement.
{"formula": "Al8SbAs7", "space_group": "F-43m", "property": "point defect", "of": {"defect": "Mg on Al's site", "site": ["Al", "16e", 0.13, 0.13, 0.13]}, "method": {"name": "DD-RSH-CAM supercell at one k-point, with the atoms relaxed from where r²SCAN left them after a search in PBEsol, and corrected for its size, with r²SCAN's changes of energy in a larger supercell of 128 atoms", "program": "Our DFT code for the hybrid's energies, with VASP 6.6.1 for the search and the defect's orbitals, our DFT code for the band gap and the permittivities, and pydefect 0.10.1 for the correction", "known_error": "Four deep acceptors' levels were 0.4 to 1.2 eV deeper than measured; those tests had no larger supercell and no relaxation in the hybrid. Those checks against measurement, and any on this hybrid's levels in the notes, took its energies from VASP, and weren't repeated with our DFT code's, which are used here."}, "notes": ["Only the nearest neighbours are listed, so longer bonds may be left out. An element's sites are numbered in the order in which the structure lists them.", "The remaining notes are on the crystal's structure and ground state.", "The gap in r²SCAN is typically 20 to 30% too narrow, by our tests.", "With spin–orbit coupling a gap in r²SCAN is usually too narrow, so it needn't be nearer the real one than the gap without."], "caution": "Some of these results are doubtful; see the notes after them.", "values": {"host_band_gap_eV": 1.81, "stable_charges": [0, -1], "further_charges_may_be_stable": true, "transition_levels": [{"charges": "0/-1", "above_valence_band_eV": 0.52, "below_conduction_band_eV": 1.28}]}, "structure": {"cell": {"a": 11.485}, "sites": [["Al", "16e", 0.13, 0.13, 0.13], ["Al", "16e", 0.6246, 0.6246, 0.6246], ["Sb", "4a", 0, 0, 0], ["As", "4b", 0.5, 0.5, 0.5], ["As", "24g", 0.5004, 0.25, 0.25]], "relaxed_in": "r²SCAN", "starting_structure": "an ordered model of a disordered alloy, made by putting other elements into a structure from the Materials Project or the Crystallography Open Database and relaxing it with the learned potential PET-OMat"}, "ground_state": {"method": "r²SCAN", "program": "our DFT code", "energy_above_hull_meV_per_atom": 20, "magnetic_order": "none"}, "notes_on_the_results": {"notes": ["Charges from +1 to −1 were calculated, in a supercell of 64 atoms whose images lie 11.5 Å apart. There, at one mean-value k-point, away from Γ, VASP relaxed 16 defect structures with PBEsol, and then, with r²SCAN, the best at each charge that the defect held. A relaxation stops, often at its first step in the second functional, once it is predicted to gain under 4 meV more in the first or 8 meV in the second, and that gain is counted. One that runs out of steps may have up to 50 meV left. The size correction (after Kumagai and Oba) uses a static permittivity of 10.5. Each of two sites of Al had its own search through the charges. The numbers here are for the site Al1, on which the defect costs least in r²SCAN, to within 0.05 eV, at a charge of 0.", "VASP then relaxed the perfect cell and three of the defect's structures in DD-RSH-CAM, on the same lattice. The perfect cell's atoms moved by up to 0.01 Å, which gained 0.00 eV, and the defect's structures were given the same moves beforehand. The valence-band top is the perfect cell's highest level, moved by r²SCAN's step from its k-point to the true top. The gap of 1.81 eV is DD-RSH-CAM's by our DFT code on r²SCAN's structure, plus the 0.03 eV by which relaxing widened it at the cell's k-point. These values leave out spin–orbit coupling, which narrows the ground state's gap by 0.12 eV. DD-RSH-CAM's share of exact exchange falls from 100% at short range to 12% at long range, which is the inverse of the crystal's electronic permittivity, and is half way between at 0.4 Å. Our DFT code then relaxed each of VASP's DD-RSH-CAM supercells further, with its own PAW files, starting from VASP's spins, and sought no other spin. The hybrid's structures, energies and forces, the potentials for its size corrections and the perfect cell's moves, gain and levels are all our DFT code's. VASP's runs give only the shapes and heights of the defect's orbitals, which decide whether a state counts, and the atoms' shares of the spin.", "With r²SCAN, VASP also relaxed the states that are stable or nearly so in a larger supercell, of 128 atoms whose images lie 16.2 Å apart, and corrected them likewise. That changed their energies by +0.03 eV at 0 and +0.03 eV at −1. DD-RSH-CAM wasn't run in that cell, and its energies at those charges are given the same changes.", "As the Fermi level rises through the gap, the defect's charge goes from 0 to −1. (0/−1) lies 0.52 eV above the valence-band top and 1.28 eV below the conduction-band bottom. No positive state was found to be stable in the gap (but no starting structure put a second hole into the first one's distortion).", "Counting from the valence-band top, the study from r²SCAN's energies, in HSE06's gap of 1.7 eV, has (0/−1) at 0.46 eV. That puts (0/−1) 1.20 eV below HSE06's conduction-band bottom. That study's energy at a charge of 0 isn't plain r²SCAN's, whose self-interaction tends to spread a carrier. The trapped hole's energy is taken from its orbital, as calculated in the same structure without that carrier.", "At a charge of −1, it has 3 As at 2.54 Å and 1 Sb at 2.67 Å, where Al had 3 As at 2.46 Å and 1 Sb at 2.58 Å. At a charge of 0, with one unpaired electron and 37% of the atoms' spin on one Sb, it has 3 As at 2.54 Å and 1 Sb at 2.82 Å, where Al had 3 As at 2.46 Å and 1 Sb at 2.58 Å.", "At a charge of 0 a carrier has a wide orbital, which in so small a cell gains up to 0.19 eV too much by exchange with itself, so it may be bound that much less. With self-interaction taken out, the study in r²SCAN traps a hole 0.46 eV from the valence-band top, at a charge of 0. Methods can differ by half an eV or more on such a carrier, even on one structure.", "The following capture's numbers are only for information, and aren't settled, since a carrier has a wide orbital, which so small a cell confines. At a charge of 0 the defect can capture an electron from the conduction-band bottom, which frees 1.28 eV. The atoms then move, and give 0.19 eV to phonons, so the emission peaks at 1.10 eV. Of that relaxation, 0.02 eV is the correction for the cell's size, mostly for the ions' polarisation beyond it. The motion and its forces are only those within the cell. By the forces that set off that motion, the phonons' mean energy is 36 meV, and so the Huang–Rhys factor is 5.3. That makes the band 0.19 eV wide at half its height in the cold, and 0.25 eV at 300 K. The two states' parabolas cross 1.6 eV up, which is the classical barrier to capture without light. Any error in DD-RSH-CAM's gap passes into these energies.", "The levels on the other site are only for information, and are from r²SCAN's energies in the first supercell, counted from HSE06's valence-band top. On Al2 it costs 0.36 eV less in mid-gap, and has (0/−1) shallow, about 0.079 eV from the valence-band top by a hydrogen-like model."]}, "run_times": {"this_property": ["Our DFT code, r²SCAN DFPT permittivity and Born charges with their ground state (16 atoms, 4×4×4 k-mesh, 4×4×4 k-mesh for the density and further k-points of its own for the field's response): 18 s on 16 vCPUs (AMD EPYC).", "Our DFT code, RPA@r²SCAN dielectric matrix at one q-point with its ground state (16 atoms, 1 k-point, 1,580 empty bands, 150 eV screening cutoff): 25 s on 16 vCPUs (AMD EPYC).", "Our DFT code, DD-RSH-CAM single point (16 atoms, 4×4×4 k-mesh): 67 s on 16 vCPUs (AMD EPYC).", "Our DFT code, r²SCAN single point (16 atoms, 3×3×3 k-mesh): 7 s on 4 vCPUs (AMD EPYC).", "Our DFT code, HSE06 single point (16 atoms, 4×4×4 k-mesh): 30 s on 16 vCPUs (AMD EPYC).", "Our DFT code, r²SCAN single point with band energies (16 atoms, 4×4×4 k-mesh, bands at 4 k-points): 11 s on 4 vCPUs (AMD EPYC).", "Our DFT code, r²SCAN DFPT Γ-point phonons, permittivity and Born charges with their ground state (16 atoms, 4×4×4 k-mesh, 4×4×4 k-mesh for the density and further k-points of its own for the field's response): 36 s on 16 vCPUs (AMD EPYC).", "pydefect, finite-size charge corrections, 26 runs: 2 to 4 s each on 4 vCPUs, summing to 55 s.", "Our DFT code, DD-RSH-CAM single point of a supercell, 2 runs (64 atoms, 1 k-point): 2.1 to 2.7 min each on 4 vCPUs (Intel Xeon).", "Our DFT code, DD-RSH-CAM further relaxation of a supercell's atoms, 4 runs (64 atoms, 1 k-point): from 69 s (1 step) to 19 min (spin-polarised, 2 steps) on 4 vCPUs (Intel Xeon), summing to 40 min.", "Its runs, timed or not, include those on the perfect crystal, and the semilocal search for the defect's structures."]}}